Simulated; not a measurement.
{"what": "the Si 2p and N 1s XPS lines at a defect", "defect": "a vacancy of N", "place": "3.7 Å into the amorphous Si₃N₄ from interface 2, the N face, (000-1), of Al₀.₂₅Ga₀.₇₅N under Si₃N₄", "stack": "Si₃N₄ on the polar faces of Al₀.₂₅Ga₀.₇₅N", "series": ["XPS lines: the N vacancy in a stack of Si₃N₄ on the polar faces of Al₀.₂₅Ga₀.₇₅N, by its depth at interface 2, the N face, (000-1), of Al₀.₂₅Ga₀.₇₅N under Si₃N₄"], "model": "The clean cell has 292 atoms and is 11.5 × 11.5 Å in the plane. It repeats 12 Å of Al₀.₂₅Ga₀.₇₅N and 11 Å of amorphous Si₃N₄, with no vacuum. In the plane the Al₀.₂₅Ga₀.₇₅N has r²SCAN's lattice constant of GaN (a = 3.184 Å). About a quarter of each plane's cations are Al, at random, but its band edges are an ordered alloy's. The film is one small network of about 3.0 g/cm³, which stands in for the glass. 10% of its atoms are H, which its band edges and permittivity leave out. Interface 1 has ten Ga–N and three Al–N bonds to the film. Interface 2 has seven N–Si bonds to the film, with three threefold N atoms left unbonded to it. Both faces' bonding was chosen by counting electrons, to fill every bond and to offset the crystal's polarisation. In r²SCAN the highest filled level, which lies mostly on N in the film, is 0.5 eV over the channel's valence edge. The cell has one twofold N atom, five fourfold N atoms and one fivefold Si atom. The cell has the bonds of a model of Si₃N₄ on the polar faces of GaN. That is one of 48 networks that were annealed by switching bonds under a model of springs, with 21 H atoms on chosen sorts of site. The learned potential PET-MAD relaxed the lowest, and r²SCAN chose among eight for a low energy, a clean gap, a small field in the channel and a usual density. The cell was aged until 47 anneals and pushes with PET-MAD proposed nothing that r²SCAN put 0.01 eV lower. r²SCAN then relaxed its atoms and its period. A real interface has many local structures, and this is only one.", "method": "XPS binding energies by ΔSCF in VASP 6.6.1, with plane waves to 420 eV and PAW potentials, in the screened hybrid HSE06, the meta-GGA r²SCAN and the GGA PBEsol, each self-consistent. A binding energy is the total energy with one core electron taken from one atom, less the ground state's, with the atoms held. The valence electrons relax about the hole. The hole is spherical and has no spin, and the other core electrons are frozen, so there are no multiplets, spin–orbit splittings, satellites or widths. The structures were relaxed beforehand in our DFT code's HSE06. The runs have the one k-point (¼, ¼, ¼). The electron leaves the cell, and the hole's periodic images are removed by this study's own solution of Komsa and Pasquarello's model, with the layers' calculated optical permittivities. That leaves a lone hole at its nearest interface, with the thick layer on each side going on for ever, and with any layer of under 8.5 Å between them as it is. No layer has free carriers. The defect has the lowest form that a search found near its site, from starts that were built by rule or proposed by learned potentials. It's named as it was built, and its bonds show what it became. Only a few of the added and near atoms have a hole. Most near ones were picked for a bond to an added atom or for the largest change of their potential in our DFT code, so they aren't typical. Each charge has the spin that a search for lower electronic states found in our DFT code, and keeps it with the hole. Of the charges that stayed at the defect, those given are up to three that HSE06 has lowest as the Fermi level crosses the gap of Al₀.₂₅Ga₀.₇₅N, with the one at its top, and the neutral one of a bare O vacancy. None under −4 was tried, and those over +4 only for some impurities and added protons. The defect's own images are removed by that model too, with static permittivities, and its cell is lined up with the clean stack at the far atoms. The PAW files are Al_GW, Ga_d, H, N and Si_GW. VASP's warning from BRMIX comes once, as a charged cell's run starts from neutral atoms' densities, and is harmless there. Where mixing didn't settle, a run went on by direct minimisation, and any error from FEXCP is that first try's.", "known_errors": "Against measurements, this study's HSE06 values (r²SCAN's at metals) were off on average by 0.32 eV (28.4%) in 55 shifts of atoms at interfaces or defects (with the right sign in 50 of the 51 of 0.3 eV or more), 0.33 eV (12.1%) in 16 shifts between layers (with the right sign in 16 of the 16 of 0.3 eV or more) and 0.42 eV (42% of a typical shift of 1 eV) in 38 lines counted from another element's or from a metal's Fermi level. Our marks are 25% with nine right signs in ten for each of the first two groups, and 0.5 eV for the third. By those, the first misses. Without GeO₂'s values, whose miss led us to change Ge's PAW file, the first group was 0.29 eV (26.6%) off, and the first misses. 49 more measured values have no calculated one. A measured peak's assignment to a bonding is itself often inferred, and some were measured on another shell, as Ga's and Ge's 3d. Of the shifts in the first two groups, Si's 36 were 0.20 eV (10.8%) off. As a test of the frozen core, HSE06's shifts between gas molecules were set against all-electron ΔSCF in PySCF: Si 2p was, on average over 5 shifts, 0.26 eV (12%) too large; N 1s was, on average over 5 shifts, 0.07 eV (2%) off. In r²SCAN, a cell of twice the area moved six shifts in three clean stacks by up to 0.04 eV (4% of a shift of 1 eV), and a 4 × 4 mesh of k-points by up to 0.01. A shift between two layers includes this model's interface dipole. Its error can only be judged from the band offsets, which have the functional's own error too. In our DFT code's HSE06 its barrier for holes from Al₀.₂₅Ga₀.₇₅N into amorphous Si₃N₄, at its (0001) face, is 0.83 eV (19% of the latter layer's calculated gap) under one laboratory's measurement. Over this study's defects the size checks average 0.02, 0.03 and 0.07 eV at charges 0, ±1 and ±2 (about 9, 3 and 6% of the initial-state changes), though far-reaching forms have none. At ±3 and ±4, where few have one, the correction for the defect's images averages 0.4 eV (25%). No higher charge has one, so those are the least sure. ", "notes": ["With the defect in charge +3, Si224 lies 1.6 Å from its own site in the clean stack; N175 lies 1.5 Å from its own site in the clean stack; the stack's own bond N171–H172 has broken; 4 bonds beyond the defect's own atoms have formed or broken, so the changes include a rearrangement of the stack.", "With the defect in charge 0, the carrier's largest share is on N273, to which the missing atom wasn't bonded.", "An unpaired electron splits the lines of the atoms that it lies on, and the values are of the mean."], "conventions": "A shift is positive where the binding energy is higher, and counts from a layer's mean line in the clean stack: Si 2p from that of the amorphous Si₃N₄ and N 1s from that of the Al₀.₂₅Ga₀.₇₅N. A mean line is that of the layer's regular inner atoms, with their mean initial state and the mean screening of up to three of them. A shift's initial-state part is that of the core's Kohn–Sham level in the ground state, and its final-state part is the rest, which comes from how the hole is screened. Each binding energy is calculated as a difference from the same line in a gas, and put on an absolute scale by the measured Si 2p at 107.3 eV in SiH₄ (as given in Ozaki, arXiv:1607.05544, 2016) and N 1s at 405.56 eV in NH₃ (as given in Huang, J. Chem. Theory Comput., 20, 7990, 2024). A shift uses no measured value. The valence edge of Al₀.₂₅Ga₀.₇₅N is its bulk's, at the layer's middle in the clean stack, in each functional's own bands, and a crystal's includes spin–orbit coupling. Its distance from this cell's last filled level is our DFT code's, with r²SCAN's for PBEsol. A measurement from the Fermi level is higher by that level's height over the edge. An IAO charge is an atom's charge in our DFT code's intrinsic atomic orbitals, in HSE06, without the hole. Atoms keep their numbers in the clean stack. A depth counts from the plane that divides two layers, which an interface's own atoms can lie on either side of. Interface 1 is the metal face, (0001), of Al₀.₂₅Ga₀.₇₅N under Si₃N₄. Interface 2 is the N face, (000-1), of Al₀.₂₅Ga₀.₇₅N under Si₃N₄. Added atoms follow the last. A change is an atom's binding energy with the defect, less its own in the clean stack. Places in Å count from the defect's centre, with z across the layers. A size check is what a cell of twice the area, relaxed again, would add to a line's initial-state part, going by the potential at that atom in our DFT code's HSE06. The values don't include it.", "mean_lines_of_the_clean_stack": [{"line": "N 1s", "layer": "Al₀.₂₅Ga₀.₇₅N", "inner_atoms": 45, "of_which_a_hole_counts_in_the_mean": 1, "shift_eV": "the zero", "N 1s binding energy from the valence edge of Al₀.₂₅Ga₀.₇₅N, eV": {"HSE06": 395.01, "r²SCAN": 395.48, "PBEsol": 395.91}, "standard_deviation_of_their_initial_state_shifts_in_PBEsol_eV": 0.23, "slope_of_the_layer's_initial_state_shifts_along_z_in_PBEsol_eV_per_nm": -0.14, "part of the line that is screening by the other layers, in the continuum model, eV": 0.01}, {"line": "Si 2p", "layer": "amorphous Si₃N₄", "inner_atoms": 28, "of_which_a_hole_counts_in_the_mean": 3, "shift_eV": "the zero", "Si 2p binding energy from the valence edge of Al₀.₂₅Ga₀.₇₅N, eV": {"HSE06": 99.85, "r²SCAN": 100.35, "PBEsol": 100.45}, "standard_deviation_of_their_initial_state_shifts_in_PBEsol_eV": 0.46, "slope_of_the_layer's_initial_state_shifts_along_z_in_PBEsol_eV_per_nm": 0.28, "part of the line that is screening by the other layers, in the continuum model, eV": -0.02}, {"line": "N 1s", "layer": "amorphous Si₃N₄", "inner_atoms": 38, "of_which_a_hole_counts_in_the_mean": 3, "shift_eV": {"HSE06": 0.16, "r²SCAN": 0.19, "PBEsol": 0.14}, "N 1s binding energy from the valence edge of Al₀.₂₅Ga₀.₇₅N, eV": {"HSE06": 395.16, "r²SCAN": 395.67, "PBEsol": 396.05}, "standard_deviation_of_their_initial_state_shifts_in_PBEsol_eV": 0.32, "slope_of_the_layer's_initial_state_shifts_along_z_in_PBEsol_eV_per_nm": 0.28, "part of the line that is screening by the other layers, in the continuum model, eV": -0.02}], "the_same_atoms_in_the_clean_stack": [{"atom": "Si224", "place": "4.0 Å into the amorphous Si₃N₄ from interface 2", "bonds_angstrom": {"N288": 1.734, "N245": 1.756, "N265": 1.765, "N175": 1.853}, "iao_charge": 1.43, "Si 2p shift, eV": {"HSE06": 0.42, "r²SCAN": 0.4, "PBEsol": 0.4}, "parts_of_PBEsol's_shift_eV": {"initial_state": 0.45, "final_state": -0.05}}, {"atom": "N255", "place": "5.4 Å into the amorphous Si₃N₄ from interface 1", "bonds_angstrom": {"Si197": 1.649, "Si207": 1.752, "Si225": 1.762}, "bond_angles_degrees": [105, 120, 135], "iao_charge": -1.11, "N 1s shift, eV": {"HSE06": 0.4, "r²SCAN": 0.44, "PBEsol": 0.38}, "parts_of_PBEsol's_shift_eV": {"initial_state": -0.38, "final_state": 0.76}}, {"atom": "N175", "place": "2.4 Å into the amorphous Si₃N₄ from interface 2", "bonds_angstrom": {"H176": 1.019, "Si209": 1.791, "Si224": 1.853}, "bond_angles_degrees": [105, 108, 137], "iao_charge": -0.99, "N 1s shift, eV": {"HSE06": 0.61, "r²SCAN": 0.64, "PBEsol": 0.54}, "parts_of_PBEsol's_shift_eV": {"initial_state": 0.0, "final_state": 0.54}}], "with_the_defect": [{"charge": "+3", "net_spin_moment_mu_B": 0, "Fermi levels at which our DFT code's HSE06 has it lowest of the charges that stayed at the defect, in eV over the valence edge of Al₀.₂₅Ga₀.₇₅N where that layer comes nearest, in a gap of 3.72 eV": [0.0, 1.68], "place": "3.7 Å into the amorphous Si₃N₄ from interface 2", "new_bonds_angstrom": {"N171–Si224": 1.78, "H172–N175": 1.04, "N175–Si230": 1.93, "Si190–N244": 2.01, "Si224–N255": 1.89, "Si227–N252": 1.73}, "broken_bonds_angstrom": {"N171–H172": 1.66, "N175–Si224": 3.73, "Si230–N252": 3.93}, "atoms_with_a_hole": [{"atom": "Si224", "which": "3.3 Å from the defect's centre", "place": "5.0 Å into the amorphous Si₃N₄ from interface 2", "bonds_angstrom": {"N265": 1.684, "N245": 1.695, "N171": 1.783, "N255": 1.894}, "iao_charge": 1.47, "Si 2p shift, eV": {"HSE06": 1.79, "r²SCAN": 1.73, "PBEsol": 1.63}, "parts_of_PBEsol's_shift_eV": {"initial_state": 1.67, "final_state": -0.04}, "change_eV": {"HSE06": 1.37, "r²SCAN": 1.33, "PBEsol": 1.23}, "parts_of_PBEsol's_change_eV": {"initial_state": 1.23, "final_state": 0.0}}, {"atom": "N255", "which": "5.0 Å from the defect's centre", "place": "5.5 Å into the amorphous Si₃N₄ from interface 1", "bonds_angstrom": {"Si197": 1.726, "Si207": 1.848, "Si224": 1.894, "Si225": 1.933}, "iao_charge": -1.03, "N 1s shift, eV": {"HSE06": 2.97, "r²SCAN": 2.94, "PBEsol": 2.73}, "parts_of_PBEsol's_shift_eV": {"initial_state": 2.22, "final_state": 0.51}, "change_eV": {"HSE06": 2.57, "r²SCAN": 2.5, "PBEsol": 2.35}, "parts_of_PBEsol's_change_eV": {"initial_state": 2.6, "final_state": -0.25}}, {"atom": "N175", "which": "4.1 Å from the defect's centre", "place": "1.4 Å into the amorphous Si₃N₄ from interface 2", "bonds_angstrom": {"H176": 1.014, "H172": 1.044, "Si209": 1.768, "Si230": 1.927}, "iao_charge": -0.85, "N 1s shift, eV": {"HSE06": 3.57, "r²SCAN": 3.56, "PBEsol": 3.25}, "parts_of_PBEsol's_shift_eV": {"initial_state": 2.18, "final_state": 1.07}, "change_eV": {"HSE06": 2.95, "r²SCAN": 2.93, "PBEsol": 2.71}, "parts_of_PBEsol's_change_eV": {"initial_state": 2.18, "final_state": 0.53}}], "near_atoms_angstrom": {"Si227": [2.54, 0.61, -0.77], "N245": [-2.15, 0.71, -1.53], "N283": [0.76, -1.81, -1.96], "N239": [1.52, 0.88, -2.17], "N273": [2.81, -1.0, -0.12], "N254": [-1.99, -1.0, 2.06], "Si234": [0.79, -0.42, -2.99], "Si224": [-1.85, 2.36, -1.33], "Si190": [-2.63, -1.9, 0.68], "Si232": [-0.13, -3.08, -1.26], "Si195": [2.19, -2.5, 0.47], "N271": [2.53, 2.25, -0.13], "N258": [-1.66, -3.02, -0.23], "N265": [-0.37, 3.17, -1.32], "N250": [0.95, -3.51, -0.01], "H172": [-2.45, 2.33, 1.37], "N259": [1.94, -2.24, 2.15], "N175": [-2.89, 1.94, 2.23], "N255": [-3.39, 2.95, -2.26]}, "PBEsol's initial-state changes of the near atoms' lines, with no hole, eV": {"Si227 2p": 0.21, "N245 1s": 1.91, "N283 1s": 1.05, "N239 1s": 0.86, "N273 1s": 0.76, "N254 1s": 1.81, "Si234 2p": 0.9, "Si224 2p": 1.23, "Si190 2p": 1.06, "Si232 2p": 1.33, "Si195 2p": 0.91, "N271 1s": 0.38, "N258 1s": 1.29, "N265 1s": 0.78, "N250 1s": 0.94, "N259 1s": 0.71}}, {"charge": "0", "net_spin_moment_mu_B": 1, "hirshfeld_spins_in_dft's_HSE06": {"N235": 0.16, "N273": 0.65}, "Fermi levels at which our DFT code's HSE06 has it lowest of the charges that stayed at the defect, in eV over the valence edge of Al₀.₂₅Ga₀.₇₅N where that layer comes nearest, in a gap of 3.72 eV": [1.69, 1.93], "place": "3.7 Å into the amorphous Si₃N₄ from interface 2", "new_bonds_angstrom": {"Si190–Si224": 2.25, "Si224–Si227": 2.31, "Si227–N265": 1.77}, "broken_bonds_angstrom": {"Si224–N265": 2.99, "Si227–N273": 3.93}, "atoms_with_a_hole": [{"atom": "Si224", "which": "1.1 Å from the defect's centre", "place": "3.7 Å into the amorphous Si₃N₄ from interface 2", "bonds_angstrom": {"N175": 1.814, "N245": 1.839, "Si190": 2.25, "Si227": 2.314}, "iao_charge": 0.63, "Si 2p shift, eV": {"HSE06": -1.05, "r²SCAN": -1.12, "PBEsol": -0.96}, "parts_of_PBEsol's_shift_eV": {"initial_state": -0.56, "final_state": -0.4}, "change_eV": {"HSE06": -1.47, "r²SCAN": -1.52, "PBEsol": -1.35}, "parts_of_PBEsol's_change_eV": {"initial_state": -1.01, "final_state": -0.34}, "size_check_eV": 0.01}, {"atom": "N255", "which": "5.3 Å from the defect's centre", "place": "5.4 Å into the amorphous Si₃N₄ from interface 1", "bonds_angstrom": {"Si197": 1.661, "Si207": 1.75, "Si225": 1.759}, "bond_angles_degrees": [106, 122, 132], "iao_charge": -1.11, "N 1s shift, eV": {"HSE06": 0.49, "r²SCAN": 0.53, "PBEsol": 0.48}, "parts_of_PBEsol's_shift_eV": {"initial_state": -0.28, "final_state": 0.76}, "change_eV": {"HSE06": 0.09, "r²SCAN": 0.09, "PBEsol": 0.09}, "parts_of_PBEsol's_change_eV": {"initial_state": 0.1, "final_state": -0.01}, "size_check_eV": 0.03}, {"atom": "N175", "which": "2.7 Å from the defect's centre", "place": "2.2 Å into the amorphous Si₃N₄ from interface 2", "bonds_angstrom": {"H176": 1.019, "Si209": 1.754, "Si224": 1.814}, "bond_angles_degrees": [112, 116, 123], "iao_charge": -0.96, "N 1s shift, eV": {"HSE06": 0.57, "r²SCAN": 0.6, "PBEsol": 0.5}, "parts_of_PBEsol's_shift_eV": {"initial_state": -0.05, "final_state": 0.55}, "change_eV": {"HSE06": -0.05, "r²SCAN": -0.03, "PBEsol": -0.03}, "parts_of_PBEsol's_change_eV": {"initial_state": -0.05, "final_state": 0.02}, "size_check_eV": 0.04}], "near_atoms_angstrom": {"Si224": [-0.96, 0.61, -0.01], "Si227": [0.83, 1.86, -0.8], "Si190": [-1.82, -1.42, 0.43], "N245": [-1.97, 0.76, -1.54], "N175": [-1.85, 1.27, 1.43], "N283": [0.87, -1.74, -1.95], "N239": [1.33, 1.11, -2.28], "Si234": [0.84, -0.36, -2.98], "N254": [-1.99, -1.17, 2.16], "N258": [-1.42, -2.95, -0.29], "Si232": [0.04, -3.06, -1.26], "N271": [2.27, 2.43, -0.14], "H176": [-2.18, 2.22, 1.25], "N273": [3.15, -1.24, -0.13], "N265": [-0.19, 3.26, -1.17], "N279": [-3.4, -1.01, -0.13], "Si195": [2.39, -2.6, 0.55], "N255": [-3.71, 3.01, -2.37]}, "PBEsol's initial-state changes of the near atoms' lines, with no hole, eV": {"Si224 2p": -1.01, "Si227 2p": -1.18, "Si190 2p": -1.29, "N245 1s": 0.18, "N175 1s": -0.05, "N283 1s": 0.28, "N239 1s": 0.01, "Si234 2p": 0.17, "N254 1s": -0.25, "N258 1s": -0.03, "Si232 2p": 0.24, "N271 1s": -0.35, "N273 1s": -0.5, "N265 1s": -0.46, "N279 1s": -0.22, "Si195 2p": -0.21}}, {"charge": "−1", "net_spin_moment_mu_B": 0, "Fermi levels at which our DFT code's HSE06 has it lowest of the charges that stayed at the defect, in eV over the valence edge of Al₀.₂₅Ga₀.₇₅N where that layer comes nearest, in a gap of 3.72 eV": [1.94, 3.72], "place": "3.7 Å into the amorphous Si₃N₄ from interface 2", "new_bonds_angstrom": {"Si167–N273": 1.99, "Si190–Si224": 2.25, "Si224–Si227": 2.32, "Si227–N265": 1.77}, "broken_bonds_angstrom": {"Si224–N265": 2.99, "Si227–N273": 3.97}, "atoms_with_a_hole": [{"atom": "Si224", "which": "1.1 Å from the defect's centre", "place": "3.7 Å into the amorphous Si₃N₄ from interface 2", "bonds_angstrom": {"N175": 1.812, "N245": 1.847, "Si190": 2.251, "Si227": 2.316}, "iao_charge": 0.63, "Si 2p shift, eV": {"HSE06": -1.3, "r²SCAN": -1.36, "PBEsol": -1.18}, "parts_of_PBEsol's_shift_eV": {"initial_state": -0.79, "final_state": -0.39}, "change_eV": {"HSE06": -1.72, "r²SCAN": -1.76, "PBEsol": -1.58}, "parts_of_PBEsol's_change_eV": {"initial_state": -1.24, "final_state": -0.34}, "size_check_eV": 0.03}, {"atom": "N255", "which": "5.3 Å from the defect's centre", "place": "5.4 Å into the amorphous Si₃N₄ from interface 1", "bonds_angstrom": {"Si197": 1.661, "Si207": 1.754, "Si225": 1.758}, "bond_angles_degrees": [106, 122, 132], "iao_charge": -1.11, "N 1s shift, eV": {"HSE06": 0.3, "r²SCAN": 0.35, "PBEsol": 0.3}, "parts_of_PBEsol's_shift_eV": {"initial_state": -0.46, "final_state": 0.76}, "change_eV": {"HSE06": -0.1, "r²SCAN": -0.1, "PBEsol": -0.08}, "parts_of_PBEsol's_change_eV": {"initial_state": -0.08, "final_state": 0.0}, "size_check_eV": 0.02}, {"atom": "N175", "which": "2.7 Å from the defect's centre", "place": "2.2 Å into the amorphous Si₃N₄ from interface 2", "bonds_angstrom": {"H176": 1.019, "Si209": 1.755, "Si224": 1.812}, "bond_angles_degrees": [112, 116, 123], "iao_charge": -0.97, "N 1s shift, eV": {"HSE06": 0.32, "r²SCAN": 0.36, "PBEsol": 0.28}, "parts_of_PBEsol's_shift_eV": {"initial_state": -0.29, "final_state": 0.57}, "change_eV": {"HSE06": -0.29, "r²SCAN": -0.27, "PBEsol": -0.26}, "parts_of_PBEsol's_change_eV": {"initial_state": -0.29, "final_state": 0.03}, "size_check_eV": 0.07}], "near_atoms_angstrom": {"Si224": [-0.95, 0.61, 0.0], "Si227": [0.83, 1.86, -0.79], "Si190": [-1.83, -1.42, 0.43], "N245": [-1.97, 0.76, -1.54], "N175": [-1.82, 1.28, 1.44], "N283": [0.89, -1.72, -1.94], "N239": [1.33, 1.12, -2.28], "Si234": [0.84, -0.35, -2.98], "N254": [-1.98, -1.17, 2.16], "N258": [-1.4, -2.94, -0.28], "Si232": [0.06, -3.05, -1.25], "N271": [2.28, 2.44, -0.14], "H176": [-2.17, 2.22, 1.26], "N273": [3.15, -1.15, 0.38], "N265": [-0.19, 3.26, -1.17], "N279": [-3.42, -1.01, -0.13], "Si195": [2.4, -2.62, 0.6], "N255": [-3.71, 3.01, -2.37]}, "PBEsol's initial-state changes of the near atoms' lines, with no hole, eV": {"Si224 2p": -1.24, "Si227 2p": -1.4, "Si190 2p": -1.51, "N245 1s": -0.04, "N175 1s": -0.29, "N283 1s": 0.08, "N239 1s": -0.21, "Si234 2p": -0.03, "N254 1s": -0.49, "N258 1s": -0.26, "Si232 2p": -0.01, "N271 1s": -0.61, "N273 1s": -2.04, "N265 1s": -0.68, "N279 1s": -0.39, "Si195 2p": -0.88}}], "agreement_of_the_functionals_on_the_changes": {"margin": 0.1, "all methods": {"on_each_atom's_sign": {"agree": 6, "disagree": 0, "too_close_to_tell": 3}, "on_each_pair's_order": {"agree": 35, "disagree": 0, "too_close_to_tell": 1}}, "r²SCAN against HSE06": {"on_each_atom's_sign": {"agree": 6, "disagree": 0, "too_close_to_tell": 3}, "on_each_pair's_order": {"agree": 35, "disagree": 0, "too_close_to_tell": 1}, "mean_difference": -0.02, "mean_absolute_difference_as_percent_of_the_mean_size": 2.5, "mean_absolute_difference_in_changes_between_atoms_as_percent_of_their_mean_size": 2.0}, "PBEsol against HSE06": {"on_each_atom's_sign": {"agree": 6, "disagree": 0, "too_close_to_tell": 3}, "on_each_pair's_order": {"agree": 35, "disagree": 0, "too_close_to_tell": 1}, "mean_difference": -0.03, "mean_absolute_difference_as_percent_of_the_mean_size": 8.8, "mean_absolute_difference_in_changes_between_atoms_as_percent_of_their_mean_size": 8.5}}, "median minutes for one hole on 32 CPUs, with each functional starting from the last one's orbitals": {"PBEsol": 5.2, "r²SCAN": 6.0, "HSE06": 44.0}, "run_times": ["single points of the ground state in VASP, in PBEsol, then r²SCAN, then HSE06, 4 runs (291 to 292 atoms): 3,664 to 6,692 s each on 32 vCPUs (AMD EPYC, Intel Xeon).", "single points with a core hole in VASP, in PBEsol, then r²SCAN, then HSE06, 19 runs (291 to 292 atoms): 2,336 to 7,115 s each on 32 vCPUs (AMD EPYC, Intel Xeon)."]}